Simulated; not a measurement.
{"formula": "Li4RhSnO6", "space_group": "C2", "property": "orbital make-up of the electronic states", "method": {"name": "r²SCAN, with Löwdin's projections of the states", "program": "our DFT code", "known_error": "In our tests on 61 crystals, our DFT code and VASP agreed within 0.05 eV on a centre and 1 point on a share nine times in ten, but another choice of orbitals often changes a share by 10 to 60% of itself, and typically moves a centre by 0.1 eV, or by 0.3 for an early metal's d and 0.7 for a metal's p."}, "notes": ["Our DFT code projects the states on free atoms' orbitals, made orthogonal by Löwdin's method, and our own script averages over energy, so counts and shares are approximate.", "A shell's centre is the mean energy of the middle 80% of its filled states, over all its element's atoms, and its marks are the means around their 10% and 90% points. Its count includes its share of the bonds, so a formally empty shell has one too.", "What a shell has below the lowest energy that is counted, as in the 2s bands of N, O and F, is left out, so its count can be short.", "Energies are from the valence-band top, and states are counted down to −12 eV, or −17 for Sn 5s. A shell may have gaps between its marks, so its centre is a mean and needn't be a level. Weight in a distant band can pull a mark far out, and the centre too.", "The shares of the highest filled and the lowest empty state are means over any states that are degenerate with them. Those within 0.3 eV can differ, since a flatter band nearby can outweigh that state.", "The rest of the states lies in shells that aren't named, such as most elements' outer s, or in no orbital, as between the atoms. Most metals' empty p shells aren't projected on, so their neighbours' counts and shares take in part of that weight.", "These states are calculated without spin–orbit coupling, which would split Sn 5p.", "The remaining notes are on the crystal's structure and ground state.", "The magnetic orders were compared without spin–orbit coupling, which is strong on Rh, and can change which is lowest.", "r²SCAN can choose the wrong magnetic order, or give one to a crystal that really has none."], "caution": "The crystal's structure or ground state is in some doubt; see the notes after the results.", "structure": {"cell": {"a": 5.222, "b": 9.022, "c": 5.132, "beta": 109.36}, "sites": [["Li", "2a", 0, 0, 0], ["Li", "2a", 0, 0.3035, 0], ["Li", "2a", 0, 0.6204, 0], ["Li", "2b", 0, 0.4769, 0.5], ["Rh", "2b", 0, 0.1422, 0.5], ["Sn", "2b", 0, 0.8056, 0.5], ["O", "4c", 0.2265, 0.9766, 0.7336], ["O", "4c", 0.247, 0.1462, 0.2627], ["O", "4c", 0.241, 0.2922, 0.7324]], "relaxed_in": "r²SCAN", "starting_structure": "a calculated one from the Open Quantum Materials Database"}, "values": {"filled_shells": {"Rh 4d": {"electrons_per_atom": 7.0, "centre_eV": -3.23, "lower_mark_eV": -6.0, "upper_mark_eV": -0.3}, "Sn 5s": {"electrons_per_atom": 0.7, "centre_eV": -6.89, "lower_mark_eV": -7.5, "upper_mark_eV": -2.8}, "Sn 5p": {"electrons_per_atom": 0.9, "centre_eV": -4.87, "lower_mark_eV": -6.0, "upper_mark_eV": -2.5}, "O 2p": {"electrons_per_atom": 5.1, "centre_eV": -3.2, "lower_mark_eV": -5.8, "upper_mark_eV": -1.4}}, "shares_within_0.3_eV_of_the_valence_band_top_percent": {"Rh 4d": 54, "O 2p": 43, "Sn 5p": 1, "the rest": 2}, "shares_within_0.3_eV_of_the_conduction_band_bottom_percent": {"Rh 4d": 60, "O 2p": 36, "Sn 5p": 1, "the rest": 2}, "shares_of_the_highest_filled_state_percent": {"Rh 4d": 51, "O 2p": 47, "the rest": 2}, "shares_of_the_lowest_empty_state_percent": {"Rh 4d": 62, "O 2p": 34, "Sn 5p": 1, "Sn 5s": 1, "the rest": 3}}, "ground_state": {"method": "r²SCAN", "program": "our DFT code", "energy_above_hull_meV_per_atom": 12, "magnetic_order": "antiferromagnetic"}, "notes_on_the_results": {"notes": ["The remaining notes are on the crystal's structure and ground state.", "Without a U, the gap in r²SCAN of a compound with moments on an open d shell can be several times too narrow."]}, "run_times": {"this_property": ["Our DFT code, r²SCAN single point with density of states (24 atoms, 147 k-points, 1,014-point k-mesh for the density of states, spin-polarised): 2.7 min on 16 vCPUs (Intel Xeon)."]}}